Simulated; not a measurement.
{"step": "Ti(cyclo[CCHCHCHCHCH])* → Ti* + cyclo[CCHCHCHCHCH]*", "face": "C49-TiSi₂(021)", "about": "Part of a network of reactions for the thermal atomic layer deposition of TiSi2 on itself. The slab was cut from the crystal at rev-vdW-DF2's lattice (a = 3.537, b = 13.585, c = 3.572 Å), and is 8.6 Å thick, with its lowest 56% of atoms held and Si outermost. In rev-vdW-DF2 it had the lowest surface energy, by only 0.1%, of 34 endings of 9 low-index faces that aren't polar, each in its smallest cell, at chemical potentials midway between those of the film's equilibria with its two neighbouring solids. In rev-vdW-DF2's tests of this slab with Cl, CO and an adatom, a finer k-mesh than the energies' moved an energy of adsorption by up to 0.010 eV (0.7%), a wider cell (where the site was the same) by 0.01 eV (0.8%), and more held layers by 0.04 eV (3.3%), where the percentages are of those energies' mean size. By rev-vdW-DF2's static energies this ending would take up more Si even at the film's Si-poor limit, so a lone fragment here binds to a face that would probably be partly covered. The solid TiSi2 of a cycle's reactions is the usual form, against which this one's static energy is -0.015 eV an atom in rev-vdW-DF2. The film is taken to be this form of the crystal, though it may grow in another, or be amorphous.", "method": "Plane-wave PAW DFT in our DFT code. rev-vdW-DF2 made the structures and vibrations, from starts that learned potentials proposed, and r²SCAN+rVV10, optB88-vdW and RPBE are single points on those structures. optB88-vdW is close kin to rev-vdW-DF2, so their agreement shows little, and RPBE has no dispersion, so it binds large fragments too weakly. A star marks what is adsorbed. Each fragment is alone in its cell on a clean face, where a film that grows is crowded and rough. Energies are electronic, with no zero-point energy unless they say so. The slab is Ti30Si60, with its lowest 50 atoms held, in a cell of 1.36 nm² by 27.5 Å, with a dipole correction. Its k-mesh is 2×2 shifted for structures and 3×3 for energies, which are extrapolated from a Gaussian smearing of 0.2 eV. Each energy had a search for lower electronic states. rev-vdW-DF2's also tested for a magnet, and the other methods have spin only where it found one. Wavenumbers are with the slab held still, so by the reduced mass the stretch of a bond to one of its atoms is too low, by up to about half where that atom is much the lighter. Reactants and products are each at their lowest found, and apart, from runs that aren't among those timed here. Atoms count as bonded within 1.22 times the sum of their covalent radii plus 0.1 Å, and hollows of different stacking aren't told apart.", "search": "The learned potential PET-MAD began 32 scans, and refined the lowest, which it also tried at 24 other places. Another learned potential climbed from 32 copies of the lowest tops. DFT tried 3 of the lowest paths, and a lower one may exist. Moves between sites and conformers are taken to be faster than the step. One calculator jumped between all these structures, which is the likely cause of any warning on its trajectory's energy.", "known_errors": ["Against 15 barriers of small molecules on Ru, Rh, Ir and NiAl, derived from measurements (three are those of functionals that match molecular beams, one of them RPBE), the mean absolute error was 0.41 eV (46% of the mean size) in rev-vdW-DF2, 0.50 (55%) in r²SCAN+rVV10, 0.35 (39%) in optB88-vdW and 0.16 (18%) in RPBE. On average rev-vdW-DF2 put the 7 from the gas 0.56 eV (77%) too low, the 5 splittings on the surface 0.29 eV (31%) too low and the 3 recombinations 0.28 eV (22%) too high. In rev-vdW-DF2, 29 differences between them of over 0.2 eV (0.87 on average) were 58% off, and 86% had the right sign. So rev-vdW-DF2 missed our pass mark (0.2 eV and 25%, with differences under 50% off and 85% right in sign). RPBE met it. Trends between faces are barely tested. No measured case had a halogen, a precursor or a large ligand, or was on Mo or a silicide.", "In all 26 whole reactions that were checked against tabulated enthalpies (of metal halides, carbonyls and RuO₄), all four methods put the way from the gaseous precursor to the film too far uphill, by a mean 1.6 to 1.9 eV a molecule (47% to 57% of the mean size). Their spread doesn't show this error, and how it's shared among the steps is unknown.", "A random 162 steps were searched again on PET-MAD alone, about three times as hard and from another seed. In rev-vdW-DF2 its top was over 0.1 eV lower (about 14% of a typical barrier) in 24, and that much higher in 11. Only 10 of the lower ones were converged saddles that lead to the products, and those were at most 0.5 eV lower.", "As a test of the program alone, VASP made r²SCAN+rVV10 single points on the same structures for 1099 steps of smaller fragments without spin. Its barriers differed from our DFT code's by a mean 0.004 eV (0.6% of their mean size), and by at most 0.03."], "outcome": "The top is a saddle that was converged on DFT's forces, with a negative curvature along its mode. DFT relaxations from its two sides gave the structures before and after it. Those could stop at 0.05 eV/Å, so either may be a shelf and no true minimum.", "top_above_the_reactants_eV": {"r²SCAN+rVV10": 2.14, "optB88-vdW": 1.95, "RPBE": 2.07}, "reaction_energy_eV": {"rev-vdW-DF2": 0.94, "r²SCAN+rVV10": 0.95, "optB88-vdW": 0.86, "RPBE": 0.76, "range": "0.19 eV, 22% of their mean size (0.09 eV without RPBE)", "signs": "agree"}, "rates": {"about": "By transition-state theory, at kT/h over the highest in free energy of the top and the two sides, with no tunnelling, diffusion or count of equivalent paths. Where two fragments meet, a constant is per site, and is to be multiplied by both coverages. The adsorbate's atoms vibrate harmonically on a rigid slab, with imaginary modes and those under 50 cm⁻¹ raised to that, which understates the entropy of what is loosely bound.", "°C": [200, 300, 400], "forward": {"rev-vdW-DF2_zero_point_change_to_the_top_eV": -0.05, "rev-vdW-DF2_prefactor_over_the_top_at_300_°C_per_s": "1.1e+13", "log10_rate_constant_per_s": {"rev-vdW-DF2": [-8.2, -4.5, -1.8], "r²SCAN+rVV10": [-9.3, -5.4, -2.6], "optB88-vdW": [-7.3, -3.7, -1.2], "RPBE": [-8.5, -4.7, -2.0], "range": [2.0, 1.7, 1.4], "range_without_RPBE": [2.0, 1.7, 1.4]}}, "backward": {"rev-vdW-DF2_zero_point_change_to_the_top_eV": -0.05, "rev-vdW-DF2_prefactor_over_the_top_at_300_°C_per_s": "9.8e+11", "log10_rate_constant_per_s": {"rev-vdW-DF2": [0.7, 2.7, 4.1], "r²SCAN+rVV10": [-0.2, 1.9, 3.4], "optB88-vdW": [0.9, 2.8, 4.2], "RPBE": [-1.5, 0.9, 2.5], "range": [2.4, 1.9, 1.7], "range_without_RPBE": [1.1, 0.9, 0.8]}}}, "in_rev-vdW-DF2": {"apart": {"Ti(cyclo[CCHCHCHCHCH])*": "Ti to 4 Si and 2 Ti; C to 1 Si", "Ti*": "Ti to 4 Si and 2 Ti", "cyclo[CCHCHCHCHCH]*": "C to 1 Si"}, "along_the_path": {"before": {"eV_against_the_top_on_the_structures_mesh": -1.52, "parting_Ti1–C9_Å": 2.36, "bonded": "Ti to 2 Si and 1 Ti; C to 1 Si and 1 Ti"}, "top": {"eV_against_the_top_on_the_structures_mesh": 0.0, "parting_Ti1–C9_Å": 2.4, "bonded": "Ti to 2 Si and 2 Ti; C to 1 Si and 1 Ti"}, "after": {"eV_against_the_top_on_the_structures_mesh": -0.59, "parting_Ti1–C9_Å": 4.45, "bonded": "Ti to 4 Si and 1 Ti; C to 1 Si"}}, "at_the_top": {"bonds_to_the_slab_Å": {"Ti1–Si(s)": [2.4, 2.4], "Ti1–Ti(s)": [2.74, 3.24], "C2–Si(s)": [1.91], "C2–Ti(s)": [2.63]}, "own_bonds_Å": {"C2–C3": 1.42, "C3–C5": 1.39, "C5–C7": 1.4, "Ti1–C9": 2.4, "C7–C9": 1.4, "C2–C11": 1.43, "C9–C11": 1.43}, "bader_charge_e": 0.05, "bader_charges_e": {"Ti1": 1.0, "C2": -0.72, "C3": -0.02, "C5": -0.01, "C7": -0.06, "C9": -0.19, "C11": -0.13}, "work_function_eV": {"clean": 4.95, "with_it": 3.87}, "d_band_centre_of_the_bonded_atoms_when_clean_eV": 1.01, "largest_move_of_a_slab_atom_Å": 0.22, "wavenumbers_cm-1": "76i 76 87 169 189 197 211 235 250 390 440 590 625 653 686 768 849 877 938 953 997 1022 1033 1128 1158 1264 1309 1369 1427 1487 1513 2987 3056 3062 3069 3092", "structure_Å": "Ti1 0.00 0.00 1.28; C2 -2.32 -3.08 1.17; C3 -1.41 -3.91 1.88; H4 -1.39 -4.98 1.68; C5 -0.56 -3.41 2.87; H6 0.14 -4.09 3.37; C7 -0.61 -2.07 3.25; H8 0.01 -1.71 4.08; C9 -1.56 -1.22 2.65; H10 -1.82 -0.25 3.11; C11 -2.38 -1.72 1.59; H12 -3.23 -1.11 1.28; Ti(s) 0.59 0.64 -1.32; Ti(s) -1.50 -1.77 -0.97; Si(s) 0.99 -1.81 0.05; Si(s) -1.81 0.83 -0.05; Si(s) -3.28 -3.81 -0.32"}}, "run_times": ["a search for a fragment's poses with the learned potential PET-MAD (102 atoms): 783 s on 16 vCPUs (AMD EPYC).", "a search for a step's saddles with the learned potential PET-MAD (102 atoms): 1,556 s on 16 vCPUs (AMD EPYC).", "rev-vdW-DF2 search for a saddle and its ends in our DFT code, with the learned potential PET-MAD choosing the steps, 2 runs (102 atoms): 3,844 to 4,877 s each on 16 vCPUs (AMD EPYC, Intel Xeon).", "rev-vdW-DF2 relaxation of a slab in our DFT code (90 atoms): 52 s on 16 vCPUs (Intel Xeon).", "rev-vdW-DF2 single point on a slab in our DFT code, with a search for lower electronic states, 3 runs (90 to 102 atoms): 22 to 755 s each on 16 vCPUs (AMD EPYC, Intel Xeon).", "r²SCAN+rVV10 single point on a slab in our DFT code, with a search for lower electronic states, 2 runs (90 to 102 atoms): 124 to 196 s each on 16 vCPUs (AMD EPYC).", "optB88-vdW single point on a slab in our DFT code, with a search for lower electronic states, 2 runs (90 to 102 atoms): 62 to 68 s each on 16 vCPUs (AMD EPYC, Intel Xeon).", "RPBE single point on a slab in our DFT code, with a search for lower electronic states, 2 runs (90 to 102 atoms): 38 to 50 s each on 16 vCPUs (AMD EPYC).", "searches for saddles and their ends with a learned potential, and not DFT (102 atoms): 40 s on one shared H100.", "rev-vdW-DF2 force constants of an adsorbate by finite differences in our DFT code, 2 runs (102 atoms): 555 to 1,648 s each on 16 vCPUs (AMD EPYC, Intel Xeon)."]}